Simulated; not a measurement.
{"formula": "Ba2Pd6SnP", "space_group": "R-3m", "property": "plasma frequency and Fermi velocity", "method": {"name": "r²SCAN", "program": "The DFT code and BoltzTraP2 26.3.1", "known_error": "In our tests on 28 metals, its plasma frequencies missed the measured ones by 13% in the median and were mostly too high, most of all in the magnets Fe and FeSn, at 1.7 and 2.6 times the measured."}, "notes": ["BoltzTraP2 interpolated the bands from 288 irreducible k-points. The sums over the Fermi surface are at 300 K, without spin–orbit coupling. The plasma frequency is Drude's, unscreened. All electrons are taken to have one mean free path λ, which isn't calculated. Correlations that make electrons heavier are left out."], "values": {"plasma_frequency_eV": 2.88, "rms_fermi_velocity_1e5_m_per_s": 4.09, "resistivity_times_mean_free_path_1e-16_ohm_m2": 26.5, "lowest_plasma_frequency_eV": 2.18, "highest_plasma_frequency_eV": 3.17, "resistivity_times_mean_free_path_along_best_axis_1e-16_ohm_m2": 22.9, "resistivity_times_mean_free_path_along_worst_axis_1e-16_ohm_m2": 38.7}, "structure": {"cell": {"a": 6.553, "c": 17.903}, "sites": [["Ba", "6c", 0, 0, 0.2819], ["Pd", "18h", 0.143, 0.857, 0.1164], ["Sn", "3a", 0, 0, 0], ["P", "3b", 0, 0, 0.5]], "relaxed_in": "r²SCAN", "starting_structure": "a calculated one from the Alexandria database"}, "ground_state": {"method": "r²SCAN", "program": "dft", "energy_above_hull_meV_per_atom": 9, "magnetic_order": "none"}, "notes_on_the_results": {"notes": ["The plasma frequency is 3.17 eV in the ab plane and 2.18 along c, with a root mean square of 2.88. On their own k-mesh, these sums have 0.42 states per eV and atom at the Fermi level.", "The resistivity times λ is 22.9 × 10⁻¹⁶ Ω m² in the ab plane and 38.7 along c, with a harmonic mean of 26.5."]}, "run_times": {"this_property": ["r²SCAN single point with band energies (10 atoms, 6×6×6 k-mesh, bands at 44 k-points): 22 s on 4 vCPUs (AMD EPYC).", "r²SCAN single point with band energies, 4 runs (10 atoms, 6×6×6 k-mesh): from 14 s (bands at 111 k-points) to 24 s (bands at 320 k-points) on 16 vCPUs (AMD EPYC), summing to 69 s.", "BoltzTraP2, band interpolation and Boltzmann transport, 3 runs (10 atoms, 4 bands): from 3 s (44 irreducible k-points) to 4 s (288 irreducible k-points) on 4 vCPUs (AMD EPYC), summing to 10 s.", "Together these used 21 vCPU-minutes."]}}